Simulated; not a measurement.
{"formula": "CaHfGe2O7", "space_group": "C2", "property": "spin–orbit splittings at the band edges", "method": {"name": "r²SCAN with spin–orbit coupling", "program": "dft", "known_error": "In our tests on 11 semiconductors with no atom heavier than tellurium, r²SCAN's split-off energies were typically 5% under the measured ones (in Carrier and Wei, arXiv:cond-mat/0403409), while its gaps are usually too narrow, and its spin splittings have had only one test against measurement (Sakano et al., arXiv:1205.3005)."}, "notes": ["The bands, and so the gap, were made self-consistent with spin–orbit coupling, with no atom moved.", "The remaining notes are on the crystal's structure and ground state.", "The gap in r²SCAN is typically 20 to 30% too narrow, by our tests."], "values": {"r²SCAN_gap_without_the_coupling_eV": 4.74, "r²SCAN_gap_with_the_coupling_eV": 4.74, "valence_top_at": "Γ", "conduction_bottom_at": "Γ", "valence_spin_splitting_meV": 0, "valence_spin_splitting_coefficient_α_eV_Å": "under 0.05", "conduction_spin_splitting_meV": 0, "conduction_spin_splitting_coefficient_α_eV_Å": "under 0.05"}, "structure": {"cell": {"a": 6.995, "b": 8.765, "c": 4.871, "beta": 101.55}, "sites": [["Ca", "2a", 0, 0, 0], ["Hf", "2a", 0, 0.6055, 0], ["Ge", "4c", 0.2196, 0.2814, 0.42], ["O", "2b", 0, 0.2098, 0.5], ["O", "4c", 0.1109, 0.7907, 0.2673], ["O", "4c", 0.1874, 0.4514, 0.2303], ["O", "4c", 0.2299, 0.6336, 0.7959]], "relaxed_in": "r²SCAN", "starting_structure": "a calculated one from the Open Quantum Materials Database"}, "ground_state": {"method": "r²SCAN", "program": "dft", "energy_above_hull_meV_per_atom": 0, "magnetic_order": "none"}, "notes_on_the_results": {"notes": ["Without the coupling, neither edge is a threefold level that lies clear of the other bands, so no split-off energy is given.", "Spins at the valence edge: the band's two branches lie within 1 meV of each other. Near Γ they have no splitting that is linear in k, or one with a coefficient under 0.05 eV Å. The fit gives about 0.015, which is too small to be resolved here.", "Spins at the conduction edge: the band's two branches lie within 1 meV of each other. Near Γ they have no splitting that is linear in k, or one with a coefficient under 0.05 eV Å. The fit gives about 0.010, which is too small to be resolved here."]}, "run_times": {"this_property": ["r²SCAN+SOC single point with band energies (11 atoms, 75 k-points, with a search for the band edges over many further k-points): 28 s on 16 vCPUs (AMD EPYC)."]}}